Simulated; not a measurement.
{"property": "XPS core-level shifts at a defect", "host": "bulk hexagonal BN", "formula": "BN", "space_group": "P6_3/mmc", "defect": "Mg on a site of B next to Mg on a site of B", "symbol": "Mg_B–Mg_B(-2)", "charge": -2, "series": ["Core-level shifts of Mg in bulk hexagonal BN", "Core-level shifts of the host's atoms around a guest on a site of B next to Mg on a site of B in bulk hexagonal BN"], "method": "Every value is calculated by DFT, and not measured, in the plane-wave PAW program VASP 6.6.1. The cell has 168 sites, on the measured lattice (Wyckoff, Crystal Structures, volume 1, 1963), with one mean-value k-point, a cutoff of 410 eV and the PAW files B_GW, Mg_GW and N. The start is the lowest state of this charge in an earlier search of many sites, shapes and spins, in r²SCAN and HSE06. Its relaxation is in the meta-GGA r²SCAN, as a closed shell. That state's bonds, charges and core levels are used to choose at most three atoms, within 5.5 Å of the defect. On that structure, r²SCAN, the screened hybrid HSE06 and the GGA PBEsol give each one's binding energy as the difference of two total energies (ΔSCF), without and with a whole core hole. Its electron leaves the cell, the valence electrons relax, and the atoms and the other core electrons are held. The hole has no spin, and there is no spin–orbit coupling. Such an energy holds a constant of the PAW file, so only its shift is given, from a reference in the same supercell. Our own code aligns each cell with the perfect one by its far atoms' core levels, and takes out the potential of a charged defect's images, as Kumagai and Oba's point charges (Phys. Rev. B 89, 195205) in the crystal's calculated static permittivity. Bader charges are from critic2, with the smooth valence density summed in the whole density's basins, so they can differ from all-electron ones. The warm-ups start from neutral atoms' density, which in a charged cell draws a harmless warning from VASP's mixer (BRMIX).", "definitions": "A positive shift is to a higher binding energy. It's that between two peaks of one sample, with one Fermi level, in the limit of few defects. A defect that moves the Fermi level also moves all the peaks together, which isn't counted. A charged defect's own potential is counted, with no screening by free carriers or by a nearby defect of the other sign. The initial-state part is from the Kohn–Sham core level in the ground state, and the screening part is the rest, which is negative where the electrons screen the hole better than at the reference. The final state is the one that an SCF with a closed shell reached, and there are no satellites, widths or intensities. Few atoms lie beside a dilute defect, so a shift doesn't show that its peak could be seen. A small v is a vacancy.", "lab_check": "This method missed its lab check, whose mark was a mean miss of 25%. On 36 shifts of a host's atom with one or two known bonds changed, r²SCAN's mean miss was 0.63 eV, or 56% of the measured shifts' mean size (59% in HSE06 and 52% in PBEsol). Of the 34 that were measured at 0.3 eV or more, it gave 33 the right sign and 1 almost no shift, but it gave the smaller shift of Si–H in silicon the wrong sign. All are lines of O, C, Si, Ge or As, so no metal's line was checked, and none was measured at a lone defect in a bulk crystal. They are of the same bond at a surface, at an interface or in a film, where its strain, screening and charge differ. Our shift was too large in 13 of the 14 where our defect was charged (mostly O–H), and too small in 15 of the 22 where it was neutral. On 6 shifts between two forms of a guest, mostly in heavily doped or implanted samples, r²SCAN's mean miss was 2.55 eV (89%), with every sign right. Most of that miss is from two shifts in SiO₂ between forms of opposite charge, which it made about 2.5 times too large.", "known_error": "In our tests in r²SCAN, a cell about twice as large moved 35 shifts at 16 charged defects by a mean 0.02 eV (1.5% of their mean size) and at most 0.08, and 12 shifts at 6 neutral ones by a mean 0.04 eV (6%) and at most 0.15, at a deep defect in silicon. A cutoff of 600 eV with harder PAW files for the light elements moved 20 shifts by a mean 0.01 eV (0.7%). Like atoms' core levels in the perfect cells differ by up to 0.04 eV, and mostly by under 0.01, so a shift of under 0.1 eV means little. Searching 61 defects again, with three times the random moves, found a lower state at 7 of their 183 stable charges (4%).", "notes": ["In our test on one pair of gas molecules, the frozen core of this PAW file for Mg made the Mg 2p shift 13% larger than all-electron ΔSCF's in PySCF."], "lines": [{"line": "Mg 2p", "atom": "Mg2", "which": "the defect's own Mg", "neighbours_in_r²SCAN": "4 N at 1.92 to 2.15 Å", "Bader_charge_in_r²SCAN_e": 1.61, "against": "the line of Mg_B(-1) in the same crystal", "shift_eV": {"r²SCAN": 0.23, "HSE06": 0.22, "PBEsol": 0.19}, "agreement_between_methods": "The three methods agree on the sign. They span 0.04 eV, or 19% of their mean size.", "parts_in_r²SCAN_eV": {"initial_state": 0.3, "screening": -0.07}, "alignment_and_images_included_in_r²SCAN_eV": -0.59, "reference_sites_in_r²SCAN": [{"neighbours": "4 N at 1.88 to 2.23 Å", "Bader_charge_e": 1.6}]}, {"line": "Mg 2p", "atom": "Mg3", "which": "the defect's own Mg", "neighbours_in_r²SCAN": "3 N at 1.88 to 2.00 Å", "Bader_charge_in_r²SCAN_e": 1.62, "against": "the line of Mg_B(-1) in the same crystal", "shift_eV": {"r²SCAN": 0.26, "HSE06": 0.28, "PBEsol": 0.21}, "agreement_between_methods": "The three methods agree on the sign. They span 0.07 eV, or 28% of their mean size.", "parts_in_r²SCAN_eV": {"initial_state": 0.18, "screening": 0.08}, "alignment_and_images_included_in_r²SCAN_eV": -0.59, "reference_sites_in_r²SCAN": [{"neighbours": "4 N at 1.88 to 2.23 Å", "Bader_charge_e": 1.6}]}, {"line": "N 1s", "atom": "N1", "which": "part of the defect itself, on no site of N's own or sharing one", "neighbours_in_r²SCAN": "2 B at 1.41 to 1.54 Å and 2 Mg at 1.95 to 2.00 Å", "Bader_charge_in_r²SCAN_e": -2.23, "against": "the line of N in the perfect crystal", "shift_eV": {"r²SCAN": -3.87, "HSE06": -3.89, "PBEsol": -3.71}, "agreement_between_methods": "The three methods agree on the sign. They span 0.18 eV, or 5% of their mean size.", "parts_in_r²SCAN_eV": {"initial_state": -3.65, "screening": -0.22}, "alignment_and_images_included_in_r²SCAN_eV": -1.24, "reference_sites_in_r²SCAN": [{"neighbours": "3 B at 1.45 Å", "Bader_charge_e": -2.22}]}], "structure_in_r²SCAN": {"shape": "One N lies between the sites, with 2 B at 1.41 to 1.54 Å and 2 Mg at 1.95 to 2.00 Å. One Mg lies between the sites, with 4 N at 1.92 to 2.15 Å. One Mg lies 0.59 Å from a 3-fold site of B, with 3 N at 1.88 to 2.00 Å. A 3-fold site of B is empty, 2.01 Å from the N, 1.12 Å from the Mg and 2.06 Å from the Mg. A 3-fold site of N is empty, 1.26 Å from the N, 2.09 Å from the Mg and 1.08 Å from the Mg. The two empty sites are 1.45 Å apart.", "largest_force_eV_per_Å": 0.02, "triplet_above_the_closed_shell_at_this_structure_and_k_point_eV": 3.68, "nearest_and_most_shifted_atoms": {"columns": "atom, x, y and z (Å from the defect's middle), Bader charge (e), and initial-state shift (eV; B 1s, Mg 2p and N 1s) from its own site in the perfect crystal, or for one of the defect's own atoms from its reference", "rows": ["N1 -0.400 0.683 0.840 -2.23 -3.65", "Mg2 -0.111 -1.244 0.675 +1.61 +0.30", "Mg3 0.815 0.893 -0.738 +1.62 +0.18", "B4 -1.467 1.296 0.155 +2.20 -1.78", "B5 -0.206 0.640 2.369 +2.25 -1.46", "N6 -1.482 -1.665 -0.596 -2.21 -3.45", "N7 1.308 -1.643 -0.613 -2.23 -3.18", "N8 2.624 0.401 -0.877 -2.20 -3.79", "N9 1.101 2.805 -0.627 -2.20 -3.47", "N10 -0.157 -0.914 2.797 -2.24 -1.23", "N11 -1.435 1.306 3.007 -2.21 -2.00", "N12 -1.389 2.723 -0.245 -2.23 -1.71", "B13 -2.653 -0.928 -0.440 +2.21 -2.07", "N14 -2.659 0.537 -0.269 -2.22 -1.77", "B15 -1.404 -3.058 -0.589 +2.20 -1.88", "B16 1.215 -3.047 -0.568 +2.19 -1.80", "B17 2.567 -0.980 -0.643 +2.22 -2.88", "B18 -0.104 3.461 -0.377 +2.21 -2.07", "B19 3.712 1.201 -0.595 +2.21 -2.27"]}, "references": {"Mg_B(-1)": "One Mg lies between the sites, with 4 N at 1.88 to 2.23 Å. A 3-fold site of B is empty, 1.11 Å from the Mg."}, "primitive_cell_Å": ["2.5040 0.0000 0.0000", "-1.2520 2.1685 0.0000", "0.0000 0.0000 6.6610"], "supercell_matrix": [[-2, 3, -1], [-2, 3, 1], [5, 3, -1]], "nearest_image_Å": 12.8}, "run_times": ["r²SCAN relaxation in VASP, with core levels and a triplet's single point, 2 runs (168 atoms): 658 to 1,703 s each on 16 vCPUs (AMD EPYC).", "r²SCAN relaxation of the perfect cell in VASP, with core levels (168 atoms): 107 s on 16 vCPUs (AMD EPYC).", "r²SCAN single point in VASP, and its Bader charges in critic2, 3 runs (168 atoms): 129 to 213 s each on 16 vCPUs (AMD EPYC).", "r²SCAN single points without a core hole and with each, in VASP, from a semilocal warm-up, 3 runs (168 atoms): 430 to 885 s each on 16 vCPUs (AMD EPYC, Intel Xeon).", "HSE06 single point without a core hole, in VASP, from a semilocal warm-up, 3 runs (168 atoms): 476 to 569 s each on 16 vCPUs (AMD EPYC, Intel Xeon).", "HSE06 single point with a core hole, in VASP, from a semilocal warm-up, 5 runs (168 atoms): 447 to 572 s each on 16 vCPUs (AMD EPYC, Intel Xeon).", "PBEsol single points without a core hole and with each, in VASP, from a semilocal warm-up, 3 runs (168 atoms): 134 to 430 s each on 16 vCPUs (AMD EPYC).", "PBEsol single point without a core hole, in VASP, from a semilocal warm-up (168 atoms): 57 s on 16 vCPUs (AMD EPYC)."]}